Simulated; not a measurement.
{"formula": "HfZr4N4", "space_group": "I4/m", "property": "vacancy", "of": {"defect": "N vacancy", "charge": 0}, "method": {"name": "r²SCAN supercell, relaxed in a fixed cell", "program": "dft", "known_error": "In 25 pure metals the vacancy's energy was 0.3 eV from the measured one on average and up to 1.1 eV off; no alloy or metallic compound was checked, and of magnetic compounds only two oxides, whose O vacancies were 0.3 and 0.9 eV too high."}, "notes": ["It is in a supercell of 72 atoms that repeats every 10.1 Å.", "In the compound the chemical potential of N is at most its element's, and wherever it is lower, the vacancy costs less by as much.", "The values leave out spin–orbit coupling."], "structure": {"cell": {"a": 7.176, "c": 4.661}, "sites": [["Hf", "2a", 0, 0, 0], ["Zr", "8h", 0.193, 0.3951, 0], ["N", "8h", 0.0988, 0.7019, 0]], "relaxed_in": "r²SCAN", "starting_structure": "a calculated one from the Alexandria database"}, "values": {"formation_energy_with_its_atom_put_in_its_element_eV": 3.83, "the_same_with_no_atom_moved_eV": 3.98, "element_as": "N₂ molecules", "change_of_net_moment_muB": 0.0}, "ground_state": {"method": "r²SCAN", "program": "dft", "energy_above_hull_meV_per_atom": 27, "magnetic_order": "none"}, "notes_on_the_results": {"notes": ["Relaxing moves the nearest atoms: 5 Zr by 0.04 Å outwards on average; 1 Hf by 0.07 Å outwards.", "A learned potential (PET-OMat) gave DFT its first guess, and found no other low minimum by pushing the atoms around this vacancy."]}, "run_times": {"this_property": ["The learned potential PET-OMat, relaxations of a supercell with a vacancy (71 atoms, 1 defect position): 36 s on 16 vCPUs (AMD EPYC).", "r²SCAN relaxation in a fixed cell (71 atoms, 16 k-points, 4 steps): 59 s on 16 vCPUs (Intel Xeon).", "r²SCAN relaxation in a fixed cell (72 atoms, 16 k-points, 4 steps): 5 s on one H100 GPU.", "r²SCAN single point (71 atoms, 16 k-points, spin-polarised): 6 s on one H100 GPU.", "r²SCAN single point, 2 runs (71 atoms): 75 s (16 k-points, spin-polarised) and 2.3 min (144 k-points) on 16 vCPUs (AMD EPYC).", "r²SCAN single point, 2 runs: 42 s (9 atoms, 128 k-points) and 86 s (71 atoms, 16 k-points) on 4 vCPUs (AMD EPYC).", "r²SCAN single point (9 atoms, 1,152 k-points): 4 s on one H100 GPU.", "Together these used 91 vCPU-minutes and 15 s of an H100.", "Its runs, timed or not, include those on the perfect crystal, but not any shared ones behind its element's energy."]}}